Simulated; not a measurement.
{"formula": "Ca2Pt2Ga", "space_group": "C2/c", "property": "a calculation that gave no result", "of": {"calculation": "the vibrations' shifts with pressure"}, "method": {"name": "the vibrations' shifts with pressure, for the crystal as relaxed in r²SCAN", "program": "dft"}, "structure": {"cell": {"a": 9.816, "b": 5.656, "c": 7.786, "beta": 102.49}, "sites": [["Ca", "8f", 0.1499, 0.1365, 0.1496], ["Pt", "8f", 0.1303, 0.3658, 0.5031], ["Ga", "4e", 0, 0.6264, 0.25]], "relaxed_in": "r²SCAN", "starting_structure": "a calculated one from the Materials Project"}, "ground_state": {"method": "r²SCAN", "program": "dft", "energy_above_hull_meV_per_atom": 0, "magnetic_order": "none"}, "notes_on_the_results": {"notes": ["It stopped with an error."]}, "run_times": {"this_calculation": ["r²SCAN relaxation in a fixed cell, 7 runs (10 atoms, 400 k-points): from 11 s to 2.4 min (both of those: 3 steps) on 16 vCPUs, summing to 5.9 min.", "The DFT code, check of an input that wasn't run, unfinished: 1 s on 16 vCPUs (AMD EPYC).", "Together these used 94 vCPU-minutes."]}}